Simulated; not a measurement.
{"formula": "V", "space_group": "Im-3m", "property": "relaxed structure and ground state", "method": {"name": "r²SCAN+D3", "program": "dft", "in_general": "The crystal is relaxed with density functional theory in a plane-wave PAW code, using r²SCAN+D3, with spin. That is r²SCAN, a meta-GGA functional, with the D3(BJ) correction for dispersion forces. DFT starts from a learned potential's guess (PET-MAD or PET-OMat) where that lies near the starting structure, and from the starting structure too where the guess goes far. A few collinear magnetic orders are tried wherever a moment survives, and the relaxation keeps the starting symmetry unless such an order lowers it. All this is at 0 K, for perfectly ordered crystals, without zero-point energy, spin–orbit coupling or a Hubbard U. D3 adds an attraction between pairs of atoms, whose strength goes by their elements and their numbers of neighbours. It is used with Becke–Johnson damping and without its three-body term. D4 has one, but its pair terms differ too, since they depend on charges and have other fitted numbers. In the binding between layers, chains or molecules, that difference outweighed the triples in about half of 38 crystals that we compared. For some elements the pairs' strength can change abruptly with the number of neighbours, which put steps of up to 75 meV per atom in the energies of their measured crystals as we scaled the cells. Such steps turned up with Cr, Mn, Fe, Co, Ni, Ge, Mo, Tc, Ru, Pd, In, Sn, W, Re, Tl and Pb, though seldom with some of them."}, "values": {"volume_Å3_per_atom": 12.99, "density_g_per_cm3": 6.51, "formation_energy_eV_per_atom": 0.0, "band_gap_eV": 0.0, "magnetic_order": "none"}, "structure": {"cell": {"a": 2.962}, "sites": [["V", "2a", 0, 0, 0]], "relaxed_in": "r²SCAN+D3", "starting_structure": "a measured one from the Crystallography Open Database", "before_relaxation": {"space_group": "Im-3m", "cell": {"a": 3.026}, "sites": [["V", "2a", 0, 0, 0]]}}, "measured": ["Measured at 300 K: a = 3.026 Å (Evans et al., Inorganic Chemistry, 2009; COD 4302557). The relaxed volume is 6.2% smaller."], "notes_on_the_results": {"notes": ["Relaxed V: space group Im-3m, 1 atom in the primitive cell, 12.99 Å³ per atom, 6.51 g/cm³", "Neighbours: V has 14 V (8 at 2.57 and 6 at 2.96 Å).", "Formation energy: 0.000 eV per atom, from bcc V (space group Im-3m).", "Magnetism: no moments.", "This is the lowest state found from four collinear starts. On the structure relaxed from parallel spins, rougher runs with fewer k-points give the states these energies in meV per V: parallel, −0.6; no moments, 0. With each relaxed and with the full k-points, none of them keeps its moments.", "Band gap (r²SCAN+D3): none, so it is a metal. The density of states at the Fermi level, averaged over about 0.1 eV, is 1.63 per eV per atom."]}, "run_times": {"this_calculation": ["r²SCAN+D3 single point, 5 runs: from 1 s (1 atom, 9×9×9 k-mesh, spin-polarised) to 9 s (2 atoms, 2,048 k-points, spin-polarised, light settings) on 4 vCPUs (AMD EPYC), summing to 16 s.", "r²SCAN+D3 relaxation, 5 runs (1 atom): from 5 s (26×26×26 k-mesh, 4 steps) to 21 s (26×26×26 k-mesh, spin-polarised, 3 steps) on 4 vCPUs (AMD EPYC), summing to 57 s.", "r²SCAN+D3 single point with band energies (1 atom, 15×15×15 k-mesh, bands at 467 k-points): 2 s on 4 vCPUs (AMD EPYC).", "s-dftd3, D3 dispersion energies at several volumes (1 atom): 2 s on 4 vCPUs (AMD EPYC).", "Together these used 5.1 vCPU-minutes."]}}